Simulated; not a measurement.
{"formula": "Ca6LaZn2", "space_group": "C2/m", "property": "plasma frequency and Fermi velocity", "method": {"name": "r²SCAN", "program": "The DFT code and BoltzTraP2 26.3.1", "known_error": "In our tests on 28 metals, its plasma frequencies missed the measured ones by 13% in the median and were mostly too high, most of all in the magnets Fe and FeSn, at 1.7 and 2.6 times the measured."}, "notes": ["BoltzTraP2 interpolated the bands from 2025 irreducible k-points. The sums over the Fermi surface are at 300 K, without spin–orbit coupling. The plasma frequency is Drude's, unscreened. All electrons are taken to have one mean free path λ, which isn't calculated. Correlations that make electrons heavier are left out.", "These are the figures of the magnetic order that is given, and can change much with that order.", "The remaining notes are on the crystal's structure and ground state.", "r²SCAN can give a metal moments that are too large, or that the real one lacks, and can choose the wrong order."], "caution": "The crystal's structure or ground state is in some doubt; see the notes after the results.", "structure": {"cell": {"a": 13.461, "b": 3.77, "c": 13.125, "beta": 111.4}, "sites": [["Ca", "4i", 0.0462, 0, 0.3118], ["Ca", "4i", 0.3059, 0, 0.1267], ["Ca", "4i", 0.3298, 0, 0.4066], ["La", "2a", 0, 0, 0], ["Zn", "4i", 0.3398, 0, 0.8006]], "relaxed_in": "r²SCAN", "starting_structure": "a calculated one from the Alexandria database"}, "values": {"plasma_frequency_eV": 2.14, "rms_fermi_velocity_1e5_m_per_s": 2.65, "resistivity_times_mean_free_path_1e-16_ohm_m2": 30.9, "lowest_plasma_frequency_eV": 1.71, "highest_plasma_frequency_eV": 2.51, "resistivity_times_mean_free_path_along_best_axis_1e-16_ohm_m2": 25.3, "resistivity_times_mean_free_path_along_worst_axis_1e-16_ohm_m2": 42.1}, "ground_state": {"method": "r²SCAN", "program": "dft", "energy_above_hull_meV_per_atom": 63, "magnetic_order": "antiferromagnetic", "kind_of_order_is_decided_in_this_method": false}, "notes_on_the_results": {"notes": ["The plasma frequency is 2.51 eV along b, 2.13 at 9° from [101] and 1.71 at 7° from [10−1], with a root mean square of 2.14. On their own k-mesh, these sums have 0.86 states per eV and atom at the Fermi level.", "The resistivity times λ is 25.3 × 10⁻¹⁶ Ω m² along b, 29.6 at 9° from [101] and 42.1 at 8° from [10−1], with a harmonic mean of 30.9.", "The remaining notes are on the crystal's structure and ground state.", "The magnetic order is undecided, since the lowest states are too close to rank with confidence."]}, "run_times": {"this_property": ["r²SCAN single point with band energies, 12 runs (18 atoms, 192 k-points, spin-polarised): from 2.0 min (bands at 43 k-points) to 5.6 min (bands at 400 k-points) on 16 vCPUs (AMD EPYC), summing to 48 min.", "BoltzTraP2, band interpolation and Boltzmann transport, 5 runs (18 atoms, 28 bands): from 3 s (43 irreducible k-points) to 31 s (2,025 irreducible k-points) on 4 vCPUs (AMD EPYC), summing to 54 s.", "Together these used 13 vCPU-hours."]}}